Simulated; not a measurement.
{"formula": "La2AlN3", "space_group": "C2/c", "property": "Seebeck coefficient against doping and temperature", "of": {"carriers": "holes"}, "method": {"name": "Boltzmann equation at a constant relaxation time, on r²SCAN's bands with spin–orbit coupling", "program": "The DFT code and BoltzTraP2 26.3.1", "known_error": "In our only tests with gaps over 1 eV in r²SCAN, on three oxides and TiCoSb, whose gaps reach 2.2 eV, it fell short of all 14 measured coefficients, typically by a third. Our checks add no k-points between the lines that a note describes, so a value can occasionally be off by several times what they show, above all where many bands cross near an edge, as in a supercell."}, "notes": ["Each mass is that of one parabolic band with as many holes and the same conductivity or Seebeck coefficient.", "The values without an axis are for grains of all orientations side by side. In so low a symmetry the axes are the conductivity's principal ones, which are found anew at each doping and temperature.", "While one sign of carrier conducts, the coefficient depends on how the relaxation time changes with energy, and not on its length. The second set of values has scattering in proportion to the density of states, which in doped crystals missed measurements by more, nearly always falling short, and sometimes had the wrong sign.", "Doping only moves the Fermi level in the static crystal's bands, which is crude at 10²¹ per cm³. Phonon drag and polarons are left out, and whether the crystal can be so doped or so heated isn't calculated.", "The remaining notes are on the crystal's structure and ground state.", "The gap in r²SCAN is typically 20 to 30% too narrow, by our tests."], "caution": "Some of these results are doubtful; see the notes after them.", "structure": {"cell": {"a": 5.668, "b": 10.857, "c": 11.972, "beta": 92.86}, "sites": [["La", "8f", 0.2434, 0.1053, 0.425], ["La", "8f", 0.2438, 0.206, 0.8502], ["Al", "8f", 0.2363, 0.4994, 0.3347], ["N", "4e", 0, 0.5855, 0.25], ["N", "4e", 0, 0.9995, 0.25], ["N", "8f", 0.178, 0.3285, 0.369], ["N", "8f", 0.2213, 0.0984, 0.0341]], "relaxed_in": "r²SCAN", "starting_structure": "a calculated one from the Alexandria database"}, "values": {"net_doping_per_cm3": [1e+18, 1e+19, 1e+20, 1e+21], "seebeck_coefficient_microvolt_per_K": {"300 K": [634, 436, 244, 93], "600 K": [740, 541, 345, 164], "900 K": [799, 601, 403, 213]}, "seebeck_coefficient_with_scattering_by_density_of_states_microvolt_per_K": {"300 K": [573, 375, 184, 18], "600 K": [667, 469, 272, 86], "900 K": [727, 529, 331, 140]}, "seebeck_coefficient_by_axis_microvolt_per_K": {"best conducting": {"300 K": [634, 437, 244, 88], "600 K": [732, 533, 337, 153], "900 K": [786, 588, 390, 199]}, "second": {"300 K": [634, 436, 242, 90], "600 K": [747, 549, 353, 177], "900 K": [818, 619, 422, 234]}, "third": {"300 K": [635, 437, 246, 106], "600 K": [746, 548, 352, 170], "900 K": [798, 599, 402, 209]}}, "conductivity_over_relaxation_time_1e18_per_ohm_m_s": {"300 K": [0.021, 0.21, 2.0, 14], "600 K": [0.013, 0.13, 1.2, 10], "900 K": [0.0085, 0.085, 0.83, 7.4]}, "conductivity_over_relaxation_time_by_axis_1e18_per_ohm_m_s": {"best conducting": {"300 K": [0.03, 0.3, 2.9, 20], "600 K": [0.018, 0.18, 1.7, 14], "900 K": [0.011, 0.11, 1.1, 9.7]}, "second": {"300 K": [0.018, 0.18, 1.8, 12], "600 K": [0.011, 0.11, 1.1, 9.1], "900 K": [0.0081, 0.08, 0.8, 7.2]}, "third": {"300 K": [0.014, 0.14, 1.3, 9.6], "600 K": [0.0087, 0.087, 0.85, 7.2], "900 K": [0.0059, 0.059, 0.59, 5.2]}}, "undoped_seebeck_coefficient_microvolt_per_K": {"900 K": -549}, "undoped_seebeck_coefficient_with_scattering_by_density_of_states_microvolt_per_K": {"900 K": -954}, "undoped_seebeck_coefficient_by_axis_microvolt_per_K": {"best conducting": {"900 K": -655}, "second": {"900 K": -833}, "third": {"900 K": 96}}, "undoped_conductivity_over_relaxation_time_1e18_per_ohm_m_s": {"900 K": 4e-05}, "undoped_conductivity_over_relaxation_time_by_axis_1e18_per_ohm_m_s": {"best conducting": {"900 K": 4.8e-05}, "second": {"900 K": 4.5e-05}, "third": {"900 K": 2.8e-05}}, "undoped_carriers_of_each_sign_per_cm3": {"900 K": 1300000000000000.0}, "fermi_level_below_the_valence_band_top_eV": {"300 K": [-0.13, -0.07, 0.0, 0.09], "600 K": [-0.33, -0.21, -0.09, 0.05], "900 K": [-0.56, -0.38, -0.2, -0.01]}, "conductivity_mass_in_electron_masses": {"300 K": [1.4, 1.4, 1.4, 2.0], "600 K": [2.2, 2.2, 2.3, 2.8], "900 K": [3.3, 3.3, 3.4, 3.8]}, "seebeck_mass_in_electron_masses": {"300 K": [3.0, 3.0, 3.0, 3.3], "600 K": [3.4, 3.4, 3.4, 3.5], "900 K": [3.6, 3.6, 3.6, 3.6]}, "highest_power_factor_over_relaxation_time_1e10_W_per_m_K2_s": {"300 K": 14, "600 K": 27, "900 K": 33}, "doping_at_that_power_factor_per_cm3": {"300 K": 3e+20, "600 K": 9e+20, "900 K": 1e+21}, "seebeck_coefficient_at_that_power_factor_microvolt_per_K": {"300 K": 158, "600 K": 172, "900 K": 213}, "gap_of_these_bands_eV": 2.04}, "ground_state": {"method": "r²SCAN", "program": "dft", "energy_above_hull_meV_per_atom": 0, "magnetic_order": "none"}, "notes_on_the_results": {"notes": ["The bands have a gap of 2.04 eV, against a gap of 2.05 eV without spin–orbit coupling. r²SCAN puts empty f bands too low and filled ones too high, so these results would be unreliable if the narrow f bands of La lay near a band edge, which this calculation doesn't tell.", "Within 0.3 eV of their top, the valence bands have maxima at a point near k = (0, 0.72, 0) (2 valleys), at a point near k = (0.11, 0, −0.22) (2 valleys), at a point near k = (0.12, 0.01, −0.44) (2 valleys, 0.10 eV lower), at the zone-boundary point k = (0, 1, 0) (one valley, 0.14 eV lower) and further off at other points. Here k is in the reciprocal axes of the conventional cell. Valleys with a barrier of under 15 meV between them count as one. Where two bands cross, the interpolation can make the crossing look like a valley.", "The sums count the calculated bands' states within 1.2 eV of the band edges, with BoltzTraP2's limit on the Fermi function's argument (fd._FD_XMAX) set to 60. For the second set, our script finds the mean squared velocity at each energy in bins of 0.005 meV, on up to eight randomly shifted k-meshes.", "BoltzTraP2 interpolated the bands from 1,116 k-points that symmetry leaves distinct, and misses further points near the edges by about 1 meV. The crystal's lattice planes lie up to 12.0 Å apart, so each k-point near a band edge was put on a line of 16 across the zone, at right angles to those planes. As a check, the sums were repeated with lines of half as many, and with a Fourier series that is smoother from one line to the next, each time with other random shifts. That changes the given tables of Seebeck coefficients and conductivities by 5% or less, with a coefficient's size taken as at least 86 μV/K and at most 500.", "The undoped values hang on the gap, and the coefficient above all on the assumption that electrons and holes have the same relaxation time. At 900 K they hold only for a perfect crystal, since a real one's defects can outnumber so few carriers. At 300 and 600 K so few carriers cross the gap that they aren't given.", "The highest power factor is sought among the dopings of 10¹⁷ to 10²¹ per cm³ that give the coefficient the carriers' own sign, and leave the Fermi level within 0.5 eV of the gap. At 900 K it is still rising at one of those limits."]}, "run_times": {"this_property": ["r²SCAN+SOC single point with band energies, 3 runs (24 atoms, 30 k-points): from 33 s (bands at 52 k-points) to 4.2 min (bands at 143 k-points) on 16 vCPUs, summing to 5.5 min.", "r²SCAN+SOC single point with band energies, 4 runs (24 atoms, 30 k-points, bands at 230 k-points): 5.0 to 8.2 min each on 16 vCPUs (Intel Xeon), summing to 28 min.", "BoltzTraP2, band interpolation and Boltzmann transport, 3 runs (24 atoms, 23 bands): from 33 s to 47 s (both of those: 1,116 irreducible k-points) on 4 vCPUs (AMD EPYC), summing to 2.0 min.", "BoltzTraP2, band interpolation and search for valleys (24 atoms, 23 bands, 202 irreducible k-points): 3 s on 4 vCPUs (AMD EPYC).", "Together these used 8.9 vCPU-hours."]}}